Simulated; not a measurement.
{"formula": "CuSeO4", "space_group": "C2/c", "property": "relaxed structure and formation energy", "method": {"name": "r²SCAN", "program": "dft", "known_error": "On oxides and halides in our tests, it missed measured formation enthalpies by 0.07 eV per atom and volumes by 1% on average. Its competing phases and elements may have used any of our builds. Put on one zero, their energies agreed within 0.13 meV per atom in nine of ten, but about one magnetic run in fifty ended in another state."}, "notes": ["A learned potential took the relaxation's first steps, and DFT finished it. No distortion of lower symmetry was looked for, except any that an order of spins or orbitals brings, so the crystal may be unstable against one.", "The hull is built from a list of measured and predicted phases of these elements, in the same method. Most of those were relaxed by a learned potential and then loosely by DFT, which in a few left the potential's cell as it was.", "In our tests the cohesive energies of 22 transition metals missed by 0.4 eV per atom on average, and a compound carries its elements' errors in proportion.", "A label such as O1 counts that element's sites, in the structure's order.", "The formation energy is relative to fcc Cu, trigonal Se and O₂ molecules.", "r²SCAN binds monovalent Cu in oxides too weakly against divalent Cu and the metal, by about 0.1 eV for each Cu atom in our test against measurement. So it makes Cu₂O unstable against CuO and Cu, though the real one is stable.", "r²SCAN can choose the wrong magnetic order, or give one to a crystal that really has none."], "caution": "Some of these results are doubtful; see the notes after them.", "values": {"formation_energy_eV_per_atom": -0.686, "energy_above_hull_meV_per_atom": 7, "cohesive_energy_eV_per_atom": 3.65, "band_gap_eV": 1.55, "gap_is_direct": false, "least_direct_gap_eV": 2.15, "density_g_per_cm3": 4.0, "volume_Å3_per_atom": 14.29, "magnetic_order": "ferromagnetic", "kind_of_order_is_decided_in_this_method": true, "net_moment_μB_per_formula_unit": 1.0, "dimensions_of_bonding": 3, "is_polar": false, "nearest_neighbours_Å": {"Se–O": 1.65, "Cu–O": 1.93}, "neighbours": {"Cu": "4 O (2 at 1.93 and 2 at 1.94 Å) [CuO₄ square]", "Se": "4 O at 1.65 Å [SeO₄ tetrahedron, angles 106 to 115°]", "O1": "1 Se at 1.65 Å and 1 Cu at 1.94 Å (Se–O–Cu 117°)", "O2": "1 Se at 1.65 Å and 1 Cu at 1.93 Å (Se–O–Cu 126°)"}, "lowest_mixture_of_other_formulas": [{"formula": "CuSeO3", "space_group": "Pbca", "share_of_atoms": 0.833, "formation_energy_eV_per_atom": -0.789, "structure_is_from": "the Materials Project"}, {"formula": "O2", "space_group": "C2/m", "share_of_atoms": 0.167, "formation_energy_eV_per_atom": -0.028, "structure_is_from": "the Materials Project"}], "energy_above_that_mixture_meV_per_atom": -23}, "measured": ["Measured on CuSeO4 (phase not stated): formation enthalpy -114.36 kcal/mol (298 K)."], "structure": {"cell": {"a": 7.896, "b": 5.691, "c": 7.679, "beta": 96.35}, "sites": [["Cu", "4c", 0.25, 0.25, 0], ["Se", "4e", 0, 0.0754, 0.25], ["O", "8f", 0.0242, 0.2397, 0.0768], ["O", "8f", 0.1766, 0.0816, 0.787]], "relaxed_in": "r²SCAN", "before_relaxation": {"source": "a calculated one from the Alexandria database", "space_group": "C2/c", "cell": {"a": 8.007, "b": 5.944, "c": 7.787, "beta": 96.95}, "sites": [["Cu", "4c", 0.25, 0.25, 0], ["Se", "4e", 0, 0.0733, 0.25], ["O", "8f", 0.0264, 0.2346, 0.0769], ["O", "8f", 0.1788, 0.078, 0.7907]]}}, "notes_on_the_results": {"notes": ["Through its 4 O, Cu shares corners with 4 Se. Through its 4 O, Se shares corners with 4 Cu.", "The crystal lies 7 meV per atom above another structure of this formula, one from the Materials Project in space group Pnma. That structure has a formation energy of −0.693 eV per atom and 12.3 Å³ per atom, and is listed with 24 atoms in its primitive cell. On its own mesh of k-points, that structure's gap is 1.2 eV in r²SCAN (a full calculation may find another magnetic order, and a gap that differs by about 1 eV). The Materials Project or the COD lists a sample in that space group.", "The relaxed crystal is itself among the listed phases, one from Alexandria.", "The band gap runs from the top of the valence bands at the zone-boundary point k = (1, 0, 0) in the majority spin to the bottom of the conduction bands at a point near k = (0.89, 0, −0.22) in the other. At their nearest, the two edges' k-points lie 0.21 Å⁻¹ apart. The least direct gap within one spin lies at the zone-boundary point k = (1, 0, 0). Here k is in the reciprocal axes of the conventional cell.", "Without a U, the gap in r²SCAN of a compound with moments on an open d shell can be several times too narrow."]}, "run_times": {"relaxation_and_ground_state": ["The learned potential PET-MAD, first guess at the structure, which DFT may not use (12 atoms): 17 s on 4 vCPUs (Intel Xeon).", "r²SCAN single point, 9 runs: from 7 s (12 atoms, 63 k-points, light settings) to 22 s (24 atoms, 30 k-points, spin-polarised, light settings) on 4 vCPUs (AMD EPYC), summing to 1.8 min.", "r²SCAN single point, 11 runs (spin-polarised): from 6 s (24 atoms, 32 k-points, light settings) to 38 s (48 atoms, 64 k-points) on 16 vCPUs, summing to 2.5 min.", "r²SCAN relaxation (12 atoms, 63 k-points, spin-polarised, 7 steps): 10 s on 16 vCPUs (AMD EPYC).", "r²SCAN single point with band energies, 3 runs (12 atoms, 256 k-points, spin-polarised): from 14 s (bands at 25 k-points) to 19 s (bands at 121 k-points) on 16 vCPUs (AMD EPYC), summing to 47 s.", "Together these used 63 vCPU-minutes."]}}